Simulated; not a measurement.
{"formula": "SrCaAgBi", "space_group": "F-43m", "property": "Bader charges", "method": {"name": "r²SCAN+rVV10, with Bader's analysis of the density", "program": "our DFT code", "known_error": "In our tests on over 100 crystals, our DFT code's and VASP's mean charges of an element differed by 0.01 e in the median, and by about 0.3 e at most, in perchlorates, where our DFT code's match a calculation with all the electrons."}, "notes": ["A Bader charge is not an oxidation state: in a salt it's usually smaller, and in an alloy it also counts how the atoms share the space.", "Our own script averages the atoms' charges, and gives any maximum of the density on a bond between two like atoms of a non-metal or metalloid to those atoms.", "The values leave out spin–orbit coupling.", "The remaining notes are on the crystal's structure and ground state.", "The ground state's two gaps alone don't show whether spin–orbit coupling has inverted the bands."], "caution": "The crystal's structure or ground state is in some doubt; see the notes after the results.", "structure": {"cell": {"a": 7.789}, "sites": [["Sr", "4a", 0, 0, 0], ["Ca", "4b", 0.5, 0.5, 0.5], ["Ag", "4c", 0.25, 0.25, 0.25], ["Bi", "4d", 0.75, 0.75, 0.75]], "relaxed_in": "r²SCAN+rVV10", "starting_structure": "a calculated one from the Alexandria database"}, "values": {"mean_charges_e": {"Sr": 1.33, "Ca": 1.37, "Ag": -1.03, "Bi": -1.66}, "mean_basin_volumes_Å3": {"Sr": 20.2, "Ca": 16.0, "Ag": 34.9, "Bi": 47.0}}, "ground_state": {"method": "r²SCAN+rVV10", "program": "our DFT code", "energy_above_hull_meV_per_atom": 102, "magnetic_order": "none"}, "notes_on_the_results": {"notes": ["The remaining notes are on the crystal's structure and ground state.", "In r²SCAN+rVV10, a gap as narrow as this crystal's is often half the real one, or less."]}, "run_times": {"this_property": ["Our DFT code, r²SCAN+rVV10 single point with Bader charges (4 atoms, 7×7×7 k-mesh): 8 s on 4 vCPUs (AMD EPYC)."]}}